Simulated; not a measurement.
{"formula": "VPd12Te3", "space_group": "P4/mmm", "property": "Bader charges", "method": {"name": "r²SCAN, with Bader's analysis of the density", "program": "our DFT code", "known_error": "In our tests on over 100 crystals, our DFT code's and VASP's mean charges of an element differed by 0.01 e in the median, and by about 0.3 e at most, in perchlorates, where our DFT code's match a calculation with all the electrons."}, "notes": ["Sites are numbered by element in the order of the structure's list, and are given only where an element's atoms differ by 0.05 e or more.", "A Bader charge is not an oxidation state: in a salt it's usually smaller, and in an alloy it also counts how the atoms share the space.", "Our own script averages the atoms' charges, and gives any maximum of the density on a bond between two like atoms of a non-metal or metalloid to those atoms.", "Electrons between the atoms, as in an electride, count as an atom's unless the density has a maximum there.", "The values leave out spin–orbit coupling.", "The remaining notes are on the crystal's structure and ground state.", "r²SCAN can give a metal moments that are too large, or that the real one lacks, and can choose the wrong order."], "structure": {"cell": {"a": 3.982, "c": 16.458}, "sites": [["V", "1a", 0, 0, 0], ["Pd", "1c", 0.5, 0.5, 0], ["Pd", "1d", 0.5, 0.5, 0.5], ["Pd", "2h", 0.5, 0.5, 0.2353], ["Pd", "4i", 0, 0.5, 0.1119], ["Pd", "4i", 0, 0.5, 0.3686], ["Te", "1b", 0, 0, 0.5], ["Te", "2g", 0, 0, 0.25]], "relaxed_in": "r²SCAN", "starting_structure": "a calculated one from the Alexandria database"}, "values": {"mean_charges_e": {"V": 1.3, "Pd": -0.18, "Te": 0.27}, "charges_of_unlike_sites_e": {"Pd1": -0.32, "Pd2": -0.11, "Pd3": -0.12, "Pd4": -0.26, "Pd5": -0.1, "Te1": 0.22, "Te2": 0.3}, "mean_basin_volumes_Å3": {"V": 10.2, "Pd": 16.0, "Te": 19.5}}, "ground_state": {"method": "r²SCAN", "program": "our DFT code", "energy_above_hull_meV_per_atom": 93, "magnetic_order": "antiferromagnetic"}, "run_times": {"this_property": ["Our DFT code, r²SCAN single point with Bader charges (32 atoms, 288 k-points, spin-polarised): 25 min on 16 vCPUs (Intel Xeon).", "Our DFT code, r²SCAN single point with Bader charges (32 atoms, 288 k-points, spin-polarised): 34 min on 32 vCPUs (Intel Xeon).", "Our DFT code, r²SCAN single point with Bader charges, with its SCF unconverged (32 atoms, 288 k-points, spin-polarised): 20 min on 16 vCPUs (Intel Xeon).", "Together these used 30 vCPU-hours."]}}